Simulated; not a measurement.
{"formula": "TaNi3", "space_group": "P2_1/m", "property": "relaxed structure and ground state", "method": {"name": "OFR2", "program": "VASP 6.6.1", "in_general": "The crystal is relaxed with density functional theory in VASP, a plane-wave PAW code, using OFR2, a meta-GGA functional that takes the density's Laplacian in place of the orbitals' kinetic energy, with spin. DFT starts from a learned potential's guess (PET-MAD or PET-OMat) where that lies near the starting structure, and from the starting structure too where the guess goes far. A few collinear magnetic orders are tried wherever a moment survives, and the relaxation keeps the starting symmetry unless such an order lowers it. All this is at 0 K, for perfectly ordered crystals, without zero-point energy, spin–orbit coupling, a Hubbard U or long-range dispersion forces. VASP gives the energies, forces and stresses, and our own optimiser moves the atoms and the cell, with the stress corrected for the finite cutoff. In our tests 14 of 17 magnets with up to four atoms gave a result, for 4 to 38 core-hours each, and most larger ones hadn't after three hours on 16 CPUs. Its stress missed its energy's slope by enough to move the volumes of elemental H, Mn and Fe by 4 to 5%, and its forces on Zr were noisy by up to 0.08 eV/Å. Two elements that it doesn't take here converged in it to energies that seem too low by over 0.1 eV per atom, and a compound could do the same.", "caveats": ["In our tests this functional took one or more elements, which it isn't run on, to energies that seem too low by over 0.1 eV per atom. A compound could do the same."]}, "values": {"volume_Å3_per_atom": 11.89, "density_g_per_cm3": 12.46, "formation_energy_eV_per_atom": -0.368, "band_gap_eV": 0.0, "magnetic_order": "none"}, "structure": {"cell": {"a": 4.485, "b": 5.062, "c": 8.536, "beta": 100.82}, "sites": [["Ta", "2e", 0.1127, 0.25, 0.378], ["Ta", "2e", 0.2899, 0.25, 0.8726], ["Ni", "2e", 0.7011, 0.25, 0.1266], ["Ni", "2e", 0.8667, 0.25, 0.6241], ["Ni", "4f", 0.2051, 0.0014, 0.1233], ["Ni", "4f", 0.386, 0.5025, 0.6266]], "relaxed_in": "OFR2", "starting_structure": "a calculated one from the Materials Project", "before_relaxation": {"space_group": "P2_1/m", "cell": {"a": 4.5, "b": 5.078, "c": 8.564, "beta": 100.88}, "sites": [["Ta", "2e", 0.1125, 0.25, 0.3782], ["Ta", "2e", 0.2895, 0.25, 0.8725], ["Ni", "2e", 0.7021, 0.25, 0.1266], ["Ni", "2e", 0.8658, 0.25, 0.6238], ["Ni", "4f", 0.2058, 0.0013, 0.1232], ["Ni", "4f", 0.3859, 0.5026, 0.6267]]}}, "notes_on_the_results": {"notes": ["Relaxed TaNi₃: space group P2_1/m, 16 atoms in the primitive cell, 11.89 Å³ per atom, 12.46 g/cm³", "Neighbours: Ta1 has 12 Ni at 2.53 to 2.61 Å [anticuboctahedron]. Ta2 has 12 Ni at 2.53 to 2.59 Å [cuboctahedron]. Ni1 has 4 Ta (2 at 2.53, 1 at 2.55 and 1 at 2.57 Å) and 8 Ni at 2.54 to 2.59 Å [cuboctahedron]. Ni2 has 8 Ni at 2.51 to 2.65 Å and 4 Ta (2 at 2.53, 1 at 2.55 and 1 at 2.57 Å) [anticuboctahedron]. Ni3 has 8 Ni at 2.52 to 2.59 Å and 4 Ta (2 at 2.57, 1 at 2.59 and 1 at 2.61 Å) [cuboctahedron]. Ni4 has 8 Ni at 2.51 to 2.65 Å and 4 Ta (2 at 2.56 and 2 at 2.58 Å) [anticuboctahedron]. The shortest Ta–Ta distance is 3.54 Å.", "Formation energy: −0.368 eV per atom, from bcc Ta (space group Im-3m) and ferromagnetic fcc Ni (space group Fm-3m).", "Magnetism: no moments. No lower state came from starting with parallel spins.", "Band gap (OFR2): none, so it is a metal. The density of states at the Fermi level, averaged over about 0.1 eV, is 0.46 per eV per atom."]}, "run_times": {"this_calculation": ["VASP, OFR2 single point, 5 runs (16 atoms): from 4.1 min (120 k-points, light settings) to 30 min (120 k-points, spin-polarised, light settings) on 16 vCPUs, summing to 89 min.", "The learned potential PET-OMat, finite-difference Hessian to precondition DFT's relaxation (16 atoms): 11 s on 4 vCPUs (AMD EPYC).", "VASP, OFR2 relaxation (16 atoms, 108 k-points, 3 steps): 16 min on 32 vCPUs (AMD EPYC).", "VASP, OFR2 single point, with its SCF unconverged (16 atoms, 120 k-points, spin-polarised, light settings): 70 min on 16 vCPUs (AMD EPYC).", "VASP, check of an input that wasn't run, unfinished: 1 s on 16 vCPUs (Intel Xeon).", "VASP, OFR2 single point with band energies (16 atoms, 270 k-points, bands at 198 k-points): 14 min on 32 vCPUs (Intel Xeon).", "Together these used 59 vCPU-hours."]}}